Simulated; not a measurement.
{"formula": "Y3RhIr2ZnSn2", "space_group": "Amm2", "property": "relaxed structure and formation energy", "method": {"name": "r²SCAN", "program": "our DFT code", "known_error": "On alloys and other crystals with few anions or none in our tests, it missed measured formation enthalpies by 0.05 eV per atom and volumes by 1.5% on average. Its competing phases and elements may have used any of our builds. Put on one zero, their energies agreed within 0.13 meV per atom in nine of ten, but about one magnetic run in fifty ended in another state."}, "notes": ["A learned potential took the relaxation's first steps, and DFT finished it. No distortion of lower symmetry was looked for, except any that an order of spins or orbitals brings, so the crystal may be unstable against one.", "The values with spin–orbit coupling rest on a further run, with no atom moved. All the others leave it out. In our tests on six compounds, our DFT code and VASP differed by 0.01 eV per atom on average in the coupling's effect on the formation energy.", "The hull is built from a list of measured and predicted phases of these elements, in the same method. Most of those were relaxed by a learned potential and then loosely by DFT, which in a few left the potential's cell as it was.", "In our tests the cohesive energies of 22 transition metals missed by 0.4 eV per atom on average, and a compound carries its elements' errors in proportion.", "The states at the Fermi level are averaged over about 0.1 eV.", "A label such as Y1 counts that element's sites, in the structure's order.", "Our list of phases has no other structure of this formula, so none was compared.", "r²SCAN puts grey tin, the reference for Sn, about 0.1 eV per atom too far below white tin, the metal (against the real difference in Mehl et al., arXiv:2010.07168). So a metal's formation energy can be about 0.1 eV too high for each Sn atom, as our fit to measured intermetallics also finds, with a wide scatter. That changes its energy above the hull only where elemental Sn is a competing phase."], "structure": {"cell": {"a": 3.858, "b": 12.779, "c": 7.437}, "sites": [["Y", "2a", 0, 0, 0], ["Y", "4d", 0, 0.2, 0.3738], ["Rh", "2a", 0, 0, 0.5753], ["Ir", "4e", 0.5, 0.1673, 0.0767], ["Zn", "2b", 0.5, 0, 0.319], ["Sn", "4e", 0.5, 0.1264, 0.7073]], "relaxed_in": "r²SCAN", "before_relaxation": {"source": "a calculated one from the Open Quantum Materials Database", "space_group": "Amm2", "cell": {"a": 3.897, "b": 12.821, "c": 7.478}, "sites": [["Y", "2a", 0, 0, 0], ["Y", "4d", 0, 0.201, 0.3766], ["Rh", "2a", 0, 0, 0.5786], ["Ir", "4e", 0.5, 0.1657, 0.0797], ["Zn", "2b", 0.5, 0, 0.3216], ["Sn", "4e", 0.5, 0.1271, 0.7086]]}}, "values": {"formation_energy_eV_per_atom": -0.84, "energy_above_hull_meV_per_atom": 34, "cohesive_energy_eV_per_atom": 5.29, "band_gap_eV": 0.0, "states_at_fermi_level_per_eV_per_atom": 0.57, "unenhanced_sommerfeld_coefficient_mJ_per_K2_per_mol_of_atoms": 1.35, "density_g_per_cm3": 9.57, "volume_Å3_per_atom": 20.37, "magnetic_order": "none", "formation_energy_with_spin_orbit_eV_per_atom": -0.83, "band_gap_with_spin_orbit_eV": 0.0, "states_at_fermi_level_with_spin_orbit_per_eV_per_atom": 0.56, "dimensions_of_bonding": 3, "is_polar": true, "nearest_neighbours_Å": {"Rh–Sn": 2.7, "Rh–Zn": 2.71, "Ir–Zn": 2.8, "Y–Ir": 2.94, "Y–Rh": 2.96}, "neighbours": {"Y1": "4 Ir at 2.94 Å, 2 Zn at 3.06 Å, 1 Rh at 3.16 Å and 4 Sn at 3.33 Å", "Y2": "1 Rh at 2.96 Å, 4 Ir (2 at 2.96 and 2 at 2.98 Å), 4 Sn (2 at 3.19 and 2 at 3.28 Å) and 2 Zn at 3.23 Å", "Rh": "4 Sn at 2.70 Å, 2 Zn at 2.71 Å and 3 Y (2 at 2.96 and 1 at 3.16 Å)", "Ir": "1 Zn at 2.80 Å, 2 Sn at 2.80 and 2.81 Å and 6 Y (2 at 2.94, 2 at 2.96 and 2 at 2.98 Å)", "Zn": "2 Rh at 2.71 Å, 2 Ir at 2.80 Å, 6 Y (2 at 3.06 and 4 at 3.23 Å) and 2 Sn at 3.31 Å", "Sn": "2 Rh at 2.70 Å, 2 Ir at 2.80 and 2.81 Å, 6 Y (2 at 3.19, 2 at 3.28 and 2 at 3.33 Å), 1 Sn at 3.23 Å and 1 Zn at 3.31 Å"}, "shortest_distances_of_other_pairs_Å": {"Y–Y": 3.78, "Rh–Rh": 3.86, "Ir–Ir": 3.86, "Zn–Zn": 3.86}, "lowest_mixture_of_other_formulas": [{"formula": "Y3RhIr2Sn3", "space_group": "P-62m", "share_of_atoms": 0.5, "formation_energy_eV_per_atom": -0.932, "structure_is_from": "OQMD"}, {"formula": "YIrZn", "space_group": "Pnma", "share_of_atoms": 0.333, "formation_energy_eV_per_atom": -0.75, "structure_is_by_analogy": true}, {"formula": "YRhSn", "space_group": "P-62m", "share_of_atoms": 0.167, "formation_energy_eV_per_atom": -0.951, "structure_is_from": "the Materials Project"}], "energy_above_that_mixture_meV_per_atom": 34}, "notes_on_the_results": {"notes": ["The formation energy is relative to hcp Y (ferromagnetic in r²SCAN, unlike the real metal; the moments lower that metal by about 40 meV per Y atom), fcc Rh, fcc Ir, hcp Zn and grey Sn.", "No lower state came from starting with parallel spins."]}, "run_times": {"relaxation_and_ground_state": ["The learned potential PET-MAD, first guess at the structure, which DFT may not use (9 atoms): 16 s on 4 vCPUs (AMD EPYC).", "Our DFT code, r²SCAN single point, 5 runs (9 atoms): from 11 s (180 k-points, light settings) to 35 s (480 k-points) on 4 vCPUs (AMD EPYC), summing to 1.9 min.", "Our DFT code, r²SCAN relaxation (9 atoms, 210 k-points, 5 steps): 14 s on 16 vCPUs (AMD EPYC).", "Our DFT code, r²SCAN single point with band energies (9 atoms, 240 k-points, bands at 198 k-points): 17 s on 16 vCPUs (AMD EPYC).", "Our DFT code, r²SCAN single point with density of states (9 atoms, 128 k-points, 1,024-point k-mesh for the density of states): 18 s on 16 vCPUs (AMD EPYC).", "Our DFT code, r²SCAN+SOC single point with density of states (9 atoms, 128 k-points, 1,024-point k-mesh for the density of states): 43 s on 16 vCPUs (AMD EPYC).", "Together these used 33 vCPU-minutes."]}}